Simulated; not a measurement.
{"formula": "La2PdAu3In4", "space_group": "P-4m2", "property": "relaxed structure and formation energy", "method": {"name": "r²SCAN", "program": "our DFT code", "known_error": "On alloys and other crystals with few anions or none in our tests, it missed measured formation enthalpies by 0.05 eV per atom and volumes by 1.5% on average. Its competing phases and elements may have used any of our builds. Put on one zero, their energies agreed within 0.13 meV per atom in nine of ten, but about one magnetic run in fifty ended in another state."}, "notes": ["A learned potential took the relaxation's first steps, and DFT finished it. No distortion of lower symmetry was looked for, except any that an order of spins or orbitals brings, so the crystal may be unstable against one.", "The values with spin–orbit coupling rest on a further run, with no atom moved. All the others leave it out. In our tests on six compounds, our DFT code and VASP differed by 0.01 eV per atom on average in the coupling's effect on the formation energy.", "The hull is built from a list of measured and predicted phases of these elements, in the same method. Most of those were relaxed by a learned potential and then loosely by DFT, which in a few left the potential's cell as it was.", "In our tests the cohesive energies of 22 transition metals missed by 0.4 eV per atom on average, and a compound carries its elements' errors in proportion.", "The states at the Fermi level are averaged over about 0.1 eV.", "A label such as Au1 counts that element's sites, in the structure's order.", "The formation energy is relative to double hcp La, fcc Pd (ferromagnetic in r²SCAN, unlike the real metal; the moments lower that metal by about 10 meV per Pd atom), fcc Au and tetragonal In.", "Our list of phases has no other structure of this formula, so none was compared."], "structure": {"cell": {"a": 4.603, "c": 11.262}, "sites": [["La", "2g", 0, 0.5, 0.2422], ["Pd", "1a", 0, 0, 0], ["Au", "1b", 0.5, 0.5, 0], ["Au", "2g", 0, 0.5, 0.6393], ["In", "1c", 0.5, 0.5, 0.5], ["In", "1d", 0, 0, 0.5], ["In", "2g", 0, 0.5, 0.876]], "relaxed_in": "r²SCAN", "before_relaxation": {"source": "a calculated one from the Alexandria database", "space_group": "P-4m2", "cell": {"a": 4.662, "c": 11.236}, "sites": [["La", "2g", 0, 0.5, 0.238], ["Pd", "1a", 0, 0, 0], ["Au", "1b", 0.5, 0.5, 0], ["Au", "2g", 0, 0.5, 0.6396], ["In", "1c", 0.5, 0.5, 0.5], ["In", "1d", 0, 0, 0.5], ["In", "2g", 0, 0.5, 0.877]]}}, "values": {"formation_energy_eV_per_atom": -0.697, "energy_above_hull_meV_per_atom": 35, "cohesive_energy_eV_per_atom": 3.88, "band_gap_eV": 0.0, "states_at_fermi_level_per_eV_per_atom": 0.57, "unenhanced_sommerfeld_coefficient_mJ_per_K2_per_mol_of_atoms": 1.34, "density_g_per_cm3": 9.98, "volume_Å3_per_atom": 23.86, "magnetic_order": "none", "formation_energy_with_spin_orbit_eV_per_atom": -0.714, "band_gap_with_spin_orbit_eV": 0.0, "states_at_fermi_level_with_spin_orbit_per_eV_per_atom": 0.56, "dimensions_of_bonding": 3, "is_polar": false, "nearest_neighbours_Å": {"Au–In": 2.67, "Pd–In": 2.69, "La–In": 3.52}, "neighbours": {"La": "8 In (4 at 3.52 and 4 at 3.70 Å), 6 Au (4 at 3.52 and 2 at 3.57 Å) and 2 Pd at 3.57 Å", "Pd": "4 In at 2.69 Å, 4 Au at 3.25 Å and 4 La at 3.57 Å [distorted cuboctahedron]", "Au1": "4 In at 2.69 Å, 4 Pd at 3.25 Å and 4 La at 3.57 Å [distorted cuboctahedron]", "Au2": "5 In (1 at 2.67 and 4 at 2.79 Å) and 4 La at 3.52 Å", "In1 and In2": "4 Au at 2.79 Å, 4 In at 3.25 Å and 4 La at 3.70 Å [distorted cuboctahedron]", "In3": "3 Au (1 at 2.67 and 2 at 2.69 Å), 2 Pd at 2.69 Å and 4 La at 3.52 Å"}, "lowest_mixture_of_other_formulas": [{"formula": "La2Au3In4", "space_group": "P-62m", "share_of_atoms": 0.277, "formation_energy_eV_per_atom": -0.724, "structure_is_by_analogy": true}, {"formula": "LaAuIn", "space_group": "P-62m", "share_of_atoms": 0.277, "formation_energy_eV_per_atom": -0.866, "structure_is_from": "the Materials Project"}, {"formula": "Pd2In3", "space_group": "P-3m1", "share_of_atoms": 0.25, "formation_energy_eV_per_atom": -0.556, "structure_is_from": "the Materials Project"}, {"formula": "La4Au10In3", "space_group": "Cmce", "share_of_atoms": 0.196, "formation_energy_eV_per_atom": -0.781, "structure_is_by_analogy": true}], "energy_above_that_mixture_meV_per_atom": 35}, "notes_on_the_results": {"notes": ["No lower state came from starting with parallel or opposed spins."]}, "run_times": {"relaxation_and_ground_state": ["The learned potential PET-MAD, first guess at the structure, which DFT may not use (10 atoms): 15 s on 4 vCPUs (AMD EPYC).", "Our DFT code, r²SCAN single point, 9 runs: from 10 s (10 atoms, 128 k-points, light settings) to 52 s (20 atoms, 64 k-points, spin-polarised, light settings) on 4 vCPUs (AMD EPYC), summing to 3.9 min.", "Our DFT code, r²SCAN single point, 2 runs (20 atoms, 64 k-points, spin-polarised, light settings): 21 to 36 s each on 16 vCPUs (AMD EPYC).", "Our DFT code, r²SCAN relaxation (10 atoms, 192 k-points, 5 steps): 14 s on 16 vCPUs (AMD EPYC).", "Our DFT code, r²SCAN single point with band energies (10 atoms, 196 k-points, bands at 101 k-points): 17 s on 16 vCPUs (AMD EPYC).", "Our DFT code, r²SCAN single point with density of states (10 atoms, 147 k-points, 1,176-point k-mesh for the density of states): 17 s on 16 vCPUs (AMD EPYC).", "Our DFT code, r²SCAN+SOC single point with density of states (10 atoms, 147 k-points, 1,176-point k-mesh for the density of states): 49 s on 16 vCPUs (AMD EPYC).", "Together these used 57 vCPU-minutes."]}}